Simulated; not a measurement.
{"material": "amorphous SiO₂/largely crystalline HfO₂ with an oxide layer of Ho, at 3.6×10¹⁴ cations/cm²", "family": "thinner and thicker dipole layers between amorphous silica and largely crystalline hafnia", "design": {"dopant": "Ho", "codopant": null, "share": 50, "cations": 4}, "added_cations_1e14_per_cm2": {"Ho": 3.63}, "method": "Learned potentials made this structure. NEP89 quenched the two films, and PET-MAD relaxed them, and then, with every mass set to 25 u, melted the middle of the stack at 5000 K, held it at 3200 K for 4.5 ps, cooled it to 1400 K in 9 ps and then to 100 K, and relaxed it. r²SCAN in our DFT code at 500 eV (PAW, Γ point, dipole correction) then relaxed it for up to 12 steps, towards 0.12 eV/Å. Atoms tagged 0 stayed where the potentials put them, and those tagged 2 moved as one body. The undoped stacks' and crystalline oxides' values were calculated beforehand in our DFT code, with the same PAW files. A threshold shift is the vacuum step of a blank, which is the same stack with a layer of HfO₂, less this stack's. The learned potential is poor for open 4f shells, so it melted Y in place of Ho, and only the DFT relaxation tells the two apart. There Ho is trivalent, with its 4f electrons held in the core, so their levels are left out of the gap. The blank's layer has as many cations as this one. What HSE06 adds to the blank is taken from a blank with eight. No cell was tested for whether bonds still join the silica to the hafnia.", "check_against_measurements": "At this dose the method failed its check. With La, Al and Y, mean shifts from the blank were 0.165 V off, where predicting no shift gives 0.166, though the three came out in the measured order. From the stack with no layer, which wasn't the check's zero, they were 0.05 V off. The measured values were interpolated or scaled from other doses, and the other elements and quantities are unchecked at this one. No measured shift was compared for Ho.", "limits": "There is no silicon channel, gate metal or fixed charge, and the layer was put at the interface by hand. The potentials have no explicit long-range electrostatics. PET-MAD's energies favour large dipoles more than r²SCAN's do, so it probably exaggerates differences between layers. The slab's free faces can set its gap. The melt's height is fixed by an assumed volume for each oxide, which the added thickness mostly repeats.", "note": "This is one small glass. Its step scatters from glass to glass by 0.6 to 1.2 V, depending on the layer, so only the mean of many is a prediction. A state's shares are as our DFT code divides it among the atoms, and another division would give other shares.", "caution": "Some of these results are doubtful; see the notes after them.", "zero_of_the_shifts": "The blank only adds HfO₂ to HfO₂, which should shift nothing, yet its vacuum step lies 0.21 ± 0.05 V from that of the stack with no layer, for an unknown cause. So the zero of these shifts is unsure by about that much, and those from the blank were mostly more negative than the measured ones. This layer's mean shift is negative from the blank and positive from the stack with no layer, so the calculation doesn't show which way it moves a threshold.", "threshold_shift_of_all_cells_V": {"mean": -0.063, "standard_error": 0.062, "cells": 128, "mean_from_the_stack_with_no_layer": 0.15}, "r2SCAN": {"vacuum_step_hafnia_less_silica_eV": -1.858, "slab_gap_eV": 4.241, "highest_filled_state_shares": {"O": 0.95, "Si": 0.03, "Hf": 0.0, "Ho": 0.02}, "lowest_empty_state_shares": {"O": 0.4, "Si": 0.0, "Hf": 0.6, "Ho": 0.0}, "threshold_shift_V": 0.152, "largest_force_left_eV_per_angstrom": 0.046, "dopants": {"Ho": {"effective_coordination_number": 5.19, "oxygen_bond_angstrom": 2.231, "share_of_its_oxygens_on_Si": 0.56, "share_of_its_oxygens_on_Hf": 0.67}}, "Si_O_Si_bridges": 41, "oxygens_on_one_Si": 13, "O_O_bonds": 0}, "structure_from_the_learned_potentials": {"cell_angstrom": [10.5, 10.5, 28.0], "elements": "O O O O O Si Si O Si Si Si Si O O O O O O Si O O O Si O Si Si O Si Si O O O O O O Si O O O O Si O O O O Si Si Si O O O Si Si Si O O O O O O O Si O O O Si O O Si Si O O Hf Hf O Hf Hf O Hf O O O O O Hf O O O O Hf O O Hf Hf Hf Hf Hf O Hf O O Hf Hf O O O O O O O O Hf O O Hf O Hf O O O O O Hf O O Hf O O O O O Hf O O O O Hf O Hf O O O Hf O O O O O Ho Ho Ho Ho O O", "tags": "1110001010101101001111000100110001011100111010110101001111011100011100002121211222111211111221211111222121112222222222212111111221222111211212221111111111", "positions_angstrom": [[7.334, 0.615, 10.068], [10.318, 9.01, 12.751], [10.175, 0.631, 14.734], [3.056, 2.138, 5.494], [9.836, 2.84, 7.786], [6.588, 8.017, 8.743], [8.94, 5.316, 13.738], [6.633, 6.939, 7.539], [2.776, 8.246, 9.535], [5.746, 5.693, 7.051], [5.144, 2.79, 11.746], [9.728, 3.36, 6.232], [9.359, 9.636, 10.556], [5.151, 0.366, 14.789], [7.892, 8.933, 8.589], [4.159, 1.676, 12.528], [4.562, 0.267, 6.661], [6.863, 2.815, 7.726], [8.011, 6.796, 11.244], [0.215, 3.851, 11.68], [6.599, 2.216, 12.181], [6.811, 7.15, 10.17], [1.737, 2.535, 6.327], [1.404, 1.349, 7.404], [3.181, 6.99, 6.907], [0.458, 6.598, 10.007], [0.522, 5.616, 8.736], [4.098, 9.515, 7.528], [8.939, 9.336, 12.08], [5.233, 7.91, 13.141], [2.936, 9.624, 8.679], [5.341, 8.984, 8.417], [10.031, 4.957, 6.357], [1.18, 8.021, 9.74], [1.696, 6.51, 6.505], [0.11, 2.26, 11.331], [3.667, 8.336, 10.877], [0.73, 1.95, 16.702], [3.284, 7.019, 8.541], [5.412, 4.876, 8.412], [3.91, 0.659, 13.79], [0.628, 1.809, 9.863], [8.123, 5.526, 12.303], [1.871, 3.975, 7.096], [2.023, 4.253, 13.429], [6.883, 3.196, 6.132], [0.9, 6.968, 14.972], [1.035, 5.021, 12.438], [3.531, 8.483, 6.405], [1.924, 7.188, 18.366], [0.426, 2.668, 5.372], [3.782, 8.25, 12.511], [5.512, 3.273, 8.527], [0.095, 1.511, 8.359], [9.406, 6.772, 10.424], [7.976, 8.033, 12.333], [1.358, 5.976, 11.2], [9.394, 3.863, 14.198], [6.562, 4.777, 6.002], [8.013, 0.06, 12.608], [0.838, 1.432, 12.505], [8.477, 10.201, 9.335], [9.449, 0.382, 8.261], [4.343, 6.039, 6.326], [8.344, 2.953, 5.524], [7.692, 1.268, 11.549], [5.264, 2.818, 10.084], [2.815, 7.078, 12.994], [0.892, 5.282, 7.197], [4.426, 1.811, 6.285], [4.299, 2.592, 7.708], [5.72, 2.302, 5.436], [7.395, 1.902, 22.198], [0.321, 8.4, 18.441], [2.142, 0.758, 22.618], [9.048, 5.624, 17.2], [3.894, 1.908, 22.198], [5.652, 9.305, 18.85], [1.053, 10.144, 13.744], [2.139, 6.012, 22.626], [0.391, 3.162, 20.619], [9.142, 8.451, 22.567], [5.455, 6.057, 15.236], [2.211, 4.318, 18.989], [3.972, 2.856, 18.518], [5.646, 0.758, 22.621], [9.232, 7.115, 18.559], [3.894, 4.213, 16.892], [3.893, 1.596, 16.909], [7.414, 2.818, 18.428], [9.225, 1.875, 18.451], [0.389, 5.687, 20.811], [3.89, 7.162, 22.196], [2.186, 0.494, 17.24], [9.142, 9.819, 21.089], [5.691, 5.329, 17.079], [7.487, 8.417, 18.43], [5.651, 4.263, 18.928], [0.4, 3.039, 18.466], [9.062, 9.636, 18.854], [9.14, 6.01, 22.628], [0.391, 1.904, 22.199], [5.643, 9.823, 21.093], [5.662, 1.675, 18.667], [5.642, 6.014, 22.625], [2.132, 9.65, 18.98], [7.208, 9.354, 16.567], [2.15, 1.804, 18.779], [7.394, 0.436, 20.8], [5.641, 3.2, 22.573], [9.143, 3.196, 22.581], [2.141, 9.825, 21.089], [2.138, 8.453, 22.562], [0.391, 8.413, 20.609], [7.392, 7.159, 22.198], [0.391, 0.44, 20.803], [9.141, 4.569, 21.106], [7.401, 3.159, 20.62], [5.638, 8.454, 22.568], [0.433, 4.584, 17.084], [3.892, 8.414, 20.609], [10.377, 6.982, 16.24], [2.364, 5.517, 17.356], [2.173, 6.042, 15.399], [9.019, 2.102, 11.3], [5.572, 0.414, 16.833], [1.343, 8.469, 14.75], [7.396, 8.408, 20.611], [3.891, 5.686, 20.812], [2.512, 1.007, 14.65], [3.895, 0.44, 20.805], [5.642, 4.574, 21.103], [2.144, 3.199, 22.573], [7.239, 1.548, 16.743], [9.137, 4.381, 18.932], [7.463, 4.245, 16.95], [0.39, 7.161, 22.195], [4.272, 6.607, 17.811], [3.752, 8.379, 18.506], [9.14, 0.753, 22.619], [7.099, 6.781, 17.34], [7.394, 5.686, 20.812], [2.139, 4.572, 21.102], [3.894, 3.162, 20.616], [3.274, 9.759, 13.066], [0.095, 6.054, 13.57], [8.265, 6.198, 14.896], [4.833, 4.228, 12.326], [9.183, 0.479, 16.698], [0.687, 2.653, 14.573], [6.69, 7.761, 14.734], [3.929, 5.467, 13.788], [3.788, 9.566, 16.936], [0.527, 9.75, 17.023]]}, "structure_after_r2SCAN": {"cell_angstrom": [10.5, 10.5, 28.0], "elements": "O O O O O Si Si O Si Si Si Si O O O O O O Si O O O Si O Si Si O Si Si O O O O O O Si O O O O Si O O O O Si Si Si O O O Si Si Si O O O O O O O Si O O O Si O O Si Si O O Hf Hf O Hf Hf O Hf O O O O O Hf O O O O Hf O O Hf Hf Hf Hf Hf O Hf O O Hf Hf O O O O O O O O Hf O O Hf O Hf O O O O O Hf O O Hf O O O O O Hf O O O O Hf O Hf O O O Hf O O O O O Ho Ho Ho Ho O O", "tags": "1110001010101101001111000100110001011100111010110101001111011100011100002121211222111211111221211111222121112222222222212111111221222111211212221111111111", "positions_angstrom": [[7.332, 0.622, 10.063], [10.342, 9.034, 12.71], [10.166, 0.732, 14.544], [3.056, 2.138, 5.494], [9.836, 2.84, 7.786], [6.588, 8.017, 8.743], [8.948, 5.381, 13.657], [6.633, 6.939, 7.539], [2.78, 8.253, 9.522], [5.746, 5.693, 7.051], [5.17, 2.831, 11.72], [9.728, 3.36, 6.232], [9.368, 9.644, 10.527], [5.188, 0.491, 14.637], [7.892, 8.933, 8.589], [4.116, 1.774, 12.457], [4.562, 0.267, 6.661], [6.863, 2.815, 7.726], [8.03, 6.804, 11.202], [0.175, 3.92, 11.578], [6.6, 2.21, 12.182], [6.814, 7.161, 10.166], [1.737, 2.535, 6.327], [1.404, 1.349, 7.404], [3.181, 6.99, 6.907], [0.478, 6.63, 9.977], [0.522, 5.616, 8.736], [4.098, 9.515, 7.528], [8.959, 9.351, 12.047], [5.456, 8.445, 12.96], [2.936, 9.624, 8.679], [5.341, 8.984, 8.417], [10.031, 4.957, 6.357], [1.176, 8.057, 9.705], [1.696, 6.51, 6.505], [0.106, 2.316, 11.273], [3.69, 8.387, 10.828], [0.715, 2.097, 16.476], [3.284, 7.019, 8.541], [5.412, 4.876, 8.412], [3.913, 0.726, 13.691], [0.645, 1.837, 9.836], [8.112, 5.53, 12.24], [1.871, 3.975, 7.096], [2.013, 4.252, 13.31], [6.883, 3.196, 6.132], [0.925, 7.066, 14.786], [1.039, 5.05, 12.343], [3.531, 8.483, 6.405], [1.975, 7.377, 18.137], [0.426, 2.668, 5.372], [3.949, 8.382, 12.442], [5.512, 3.273, 8.527], [0.095, 1.511, 8.359], [9.429, 6.787, 10.402], [8.037, 8.024, 12.311], [1.423, 6.047, 11.167], [9.384, 3.937, 14.132], [6.562, 4.777, 6.002], [8.024, 0.055, 12.588], [0.901, 1.523, 12.421], [8.467, 10.209, 9.322], [9.449, 0.382, 8.261], [4.343, 6.039, 6.326], [8.344, 2.953, 5.524], [7.691, 1.271, 11.541], [5.284, 2.823, 10.072], [3.208, 7.078, 12.971], [0.892, 5.282, 7.197], [4.426, 1.811, 6.285], [4.299, 2.592, 7.708], [5.72, 2.302, 5.436], [7.431, 2.109, 21.91], [0.365, 8.575, 18.132], [2.178, 0.966, 22.329], [9.077, 5.808, 16.97], [3.93, 2.116, 21.91], [5.694, 9.532, 18.545], [1.08, 10.217, 13.633], [2.175, 6.219, 22.337], [0.428, 3.369, 20.331], [9.178, 8.659, 22.279], [5.541, 6.263, 14.952], [2.271, 4.498, 18.714], [4.016, 3.052, 18.237], [5.683, 0.965, 22.333], [9.26, 7.314, 18.318], [3.941, 4.406, 16.547], [3.973, 1.775, 16.675], [7.448, 3.013, 18.164], [9.253, 2.068, 18.219], [0.426, 5.894, 20.523], [3.926, 7.369, 21.907], [2.242, 0.678, 16.949], [9.179, 10.027, 20.8], [5.744, 5.526, 16.795], [7.545, 8.605, 18.168], [5.668, 4.468, 18.643], [0.431, 3.215, 18.202], [9.128, 9.838, 18.556], [9.176, 6.217, 22.34], [0.428, 2.112, 21.91], [5.68, 10.03, 20.804], [5.701, 1.874, 18.451], [5.678, 6.221, 22.336], [2.168, 9.845, 18.692], [7.308, 9.522, 16.312], [2.194, 2.006, 18.491], [7.431, 0.644, 20.512], [5.678, 3.408, 22.284], [9.179, 3.404, 22.292], [2.177, 10.033, 20.801], [2.175, 8.66, 22.273], [0.427, 8.62, 20.32], [7.429, 7.366, 21.909], [0.427, 0.647, 20.514], [9.178, 4.776, 20.818], [7.438, 3.367, 20.331], [5.674, 8.662, 22.279], [0.453, 4.77, 16.862], [3.929, 8.621, 20.321], [10.44, 7.195, 16.073], [2.424, 5.713, 17.136], [2.149, 6.09, 15.19], [9.024, 2.106, 11.293], [5.635, 0.569, 16.658], [1.497, 8.506, 14.524], [7.433, 8.616, 20.323], [3.927, 5.894, 20.524], [2.522, 1.063, 14.595], [3.932, 0.647, 20.517], [5.678, 4.782, 20.815], [2.18, 3.407, 22.284], [7.28, 1.713, 16.524], [9.143, 4.57, 18.674], [7.491, 4.424, 16.682], [0.426, 7.368, 21.906], [4.296, 6.791, 17.519], [3.781, 8.563, 18.228], [9.177, 0.961, 22.33], [7.112, 6.964, 17.134], [7.43, 5.893, 20.523], [2.175, 4.78, 20.813], [3.93, 3.369, 20.328], [3.258, 9.856, 12.953], [0.105, 6.107, 13.445], [8.347, 6.332, 14.795], [4.918, 4.278, 12.297], [9.212, 0.641, 16.512], [0.651, 2.722, 14.397], [6.777, 7.97, 14.53], [3.929, 5.34, 13.816], [3.817, 9.733, 16.668], [0.597, 9.911, 16.707]]}, "notes_on_the_results": {"known_limit": "Where our DFT code holds a lanthanide's 4f shell in the core, it uses pslibrary's PAW files with an added f projector. That projector was set by agreement with VASP, so a repeat in VASP isn't wholly independent. "}, "run_times": ["melt and quench of 2 cells with the learned potential PET-MAD, 64 runs (154 atoms): 1,901 to 5,498 s each on 4 vCPUs (AMD EPYC, Intel Xeon).", "r²SCAN relaxation in our DFT code, 128 runs (154 atoms): 103 to 530 s each on 16 vCPUs (AMD EPYC, Intel Xeon).", "HSE06 single point in our DFT code, 4 runs (154 atoms): 610 to 1,066 s each on 16 vCPUs (AMD EPYC, Intel Xeon)."]}